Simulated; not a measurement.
{"formula": "FeCu2Al3", "space_group": "P4/mmm", "property": "magnetic ground state among collinear orders", "method": {"name": "r²SCAN", "program": "dft", "known_error": "On metals of V to Ni other than oxides and halides in our tests, it told rightly whether a magnet has a net moment or is an antiferromagnet in 82 of 96, made strong magnets' net moments 14% too large on average, and gave moments to 13 of 22 that have no magnetic order. Its competing phases and elements may have used any of our builds. Put on one zero, their energies agreed within 0.13 meV per atom in nine of ten, but about one magnetic run in fifty ended in another state."}, "notes": ["The moments are spins alone, and a site's is that within a sphere whose radius is about 0.4 of its atom's shortest bond.", "r²SCAN puts the magnetic metals Cr, Fe and Co too low in energy beside many of their compounds, so one that has been made can seem unstable, most of all where that element is among its competing phases.", "Plain r²SCAN's moments in the antiferromagnetic metals that we tested were about right where the measured ones are large, but 1 to 2 μB too high where those are about 2 μB or less. Plain r²SCAN also gives moments, small or large, to many metals that have no magnetic order."], "caution": "Some of these results are doubtful; see the notes after them.", "structure": {"cell": {"a": 2.916, "c": 8.788}, "sites": [["Fe", "1a", 0, 0, 0], ["Cu", "2g", 0, 0, 0.3265], ["Al", "1d", 0.5, 0.5, 0.5], ["Al", "2h", 0.5, 0.5, 0.151]], "relaxed_in": "r²SCAN", "starting_structure": "a guess, made by putting other elements into another crystal's structure, and relaxing or resizing it with learned potentials"}, "values": {"magnetic_order": "antiferromagnetic", "kind_of_order_is_decided_in_this_method": true, "net_moment_μB_per_formula_unit": 0.0, "site_moments_μB": {"Fe": [0.89, -0.89]}, "list_of_orders": [{"order": "the ground state's order (spins opposed in all of the Fe–Fe pairs at 2.91 Å and all at 8.77 Å)", "energy_meV_per_magnetic_atom": -9.4}, {"order": "spins opposed in all of the Fe–Fe pairs at 2.91 Å and none at 8.77 Å (0.6 μB on Fe)", "energy_meV_per_magnetic_atom": -4.3}, {"order": "no moments", "energy_meV_per_magnetic_atom": 0}]}, "ground_state": {"method": "r²SCAN", "program": "dft", "energy_above_hull_meV_per_atom": 5}, "notes_on_the_results": {"notes": ["By their coarse meshes of k-points, the list's energies can be several meV off.", "Spins are opposed in all of the Fe–Fe pairs at 2.92 Å and in none at 4.12 Å. The spins form alternating (111) layers, 2.0 Å apart. DFT often gives a metal weak moments that the real one lacks, so this one's may not be real.", "This is the lowest state found from 13 collinear starts. The list's distances and energies, per Fe, are from rougher runs with fewer k-points, on the structure relaxed from parallel spins. With the two compared states relaxed and with the full k-points, this state lies 204 meV per Fe below parallel spins."]}}